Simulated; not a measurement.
{"title": "On LaF₃(0001), AlCl(CH₃)₂ hands one Cl to one La atom that has 1 already, and leaves with one of the surface's halogen atoms", "sort": "barrier of a ligand exchange", "process": "A model of a step in thermal atomic layer etching. Materials and reagents are varied systematically, so this pair needn't be a known or workable etch.", "equation": "F* + AlCl(CH₃)₂ → Cl* + AlF(CH₃)₂", "notation": "A star marks what is bound to the surface. Each gas is the one written molecule, though some would condense or form dimers, as those of Al and Ga do strongly.", "surface": "LaF₃(0001). The reacting atom is one of the top La atoms, chosen for its low coordination. Before any exchange it has 9 F as neighbours, of which no F is terminal. Only paths that hand the ligand to that atom were searched. It already carries 1 Cl in place of as many of the surface's F, in the lowest form that a search with the potential and DFT's relaxations found.", "series": [{"series": "On fluorides and fluorinated surfaces, AlCl(CH₃)₂ hands one Cl to a metal atom that has 1 already, and leaves with one of the surface's halogen atoms", "what_changes": "the surface", "here": "LaF₃(0001)"}, {"series": "On LaF₃(0001), a reagent hands one Cl to one La atom that has 1 already, and leaves with one of the surface's halogen atoms", "what_changes": "the reagent", "here": "AlCl(CH₃)₂"}, {"series": "On LaF₃(0001), AlCl(CH₃)₂ hands one Cl after another to one La atom", "what_changes": "the number that the atom has already", "here": 1}], "method": {"slab": "The slab was cut from the crystal, at r²SCAN+rVV10's lattice, as a stoichiometric and nonpolar one whose ending the learned potential PET-MAD chose. Both its sides were relaxed in r²SCAN+rVV10 before its lowest atoms were held. For this record DFT relaxed all but the 24 held atoms of the slab's 108 (La₂₇ClF₈₀), in a periodic cell of 12.39 by 12.39 Å at 60° (1.33 nm²) that is 27.5 Å high.", "dft": "Plane-wave PAW DFT, with a cutoff of 570 eV (around which the plane waves fade out), the Γ point alone, Gaussian smearing of 0.02 eV and a dipole correction. Each gas is one molecule in a box, at the same cutoff. Structures were converged on r²SCAN+rVV10's own forces, to 0.03 eV/Å unless a doubt says otherwise, by our optimiser, in which a learned potential only chooses the next point. Each energy is then a single point with a search for lower electronic states, magnetic ones included. The values in HSE06-D3(BJ), rev-vdW-DF2, RPBE and ωB97M-V are such single points on r²SCAN+rVV10's structures, and not those methods' own minima or saddles. RPBE has no dispersion term, so can put a state that dispersion binds, as it does a large adsorbed molecule, far too high.", "search": "Paths were searched with the potential PET-MAD (PET-MAD-S 1.6, learned from r²SCAN without spin), with D3(BJ) added. From 16 choices of reacting atoms it relaxed 206 poses with the bonds half made, tried to climb from 40 of them to saddles, and drove the bonds from 20 other starts, and found 27 paths, repeats included. The choices were of these sorts: Al goes to a bridging F of the same La atom; Al goes to a bridging F that isn't bonded to that La atom. One of the lowest paths was then tried in DFT. Each saddle has a negative curvature in DFT, and was followed down on both sides. A lower path, or another reaction altogether, may exist. Any barrier between the gas and the path's start wasn't searched for in DFT. Where a path's products lie above its saddle, it was ranked mostly by their energy in the potential. The potential also searched for deeper bound states, from about 30 starts in which the ligand had already passed.", "zero_point_terms": "They are harmonic, from the vibrations of 14 atoms at and around the reacting bonds, with all the others held.", "warnings": "The optimiser's points go through the program's interface for dynamics, which can warn of a trajectory's energy whenever the search jumps to an unrelated structure. A real change of electronic state at a given structure shows against its single point, and is then listed as a doubt."}, "known_errors": ["This sort missed our check against the temperatures at which chlorosilanes begin to exchange Cl for F on fluoride powders, which tests only an order. Over 14 cases, the path's highest point over the free reagent in r²SCAN+rVV10 put 16 of 22 like pairs (73%) in the measured order, where the mark was 75% and chance gives 50%. No other reagent or sort of surface was tested. Si(CH₃)₄, which doesn't react, lay above SiCl₄ on 5 of the 5 fluorides that have both values, where the mark was 5 of 6. No single step's measured barrier was found.", "A search with twice the effort and another seed led DFT to a highest saddle or a product over 0.1 eV lower in 8 of 28 repeated cases (by up to 1.19 eV), and to another sort of outcome in 3. On bare oxides alone, it found a lower one in 4 of 7. A finer k-mesh changed 14 cases' energies by 0.003 eV on average (0.4% of their mean size), and by at most 0.01.", "Molecules and crystals passed our check of the changes between like cases, against measured or tabulated enthalpies, which include the vibrations that these energies lack. r²SCAN+rVV10's mean errors, with their shares of the enthalpies' mean size, were 0.17 eV (5%) for 19 sublimations of halides, 0.10 eV (9%) for 13 gaseous dimers and adducts, 0.31 eV (33%) for 9 gas reactions that each exchange two to four F for Cl (half of it from InF₃ alone) and 0.33 eV (35%) for 4 reactions that form gaseous acetylacetonates. In the first two groups its values mostly lie above the enthalpies. On r²SCAN+rVV10's structures the four shares were 4, 8, 50 and 52% in HSE06-D3(BJ); 11, 10, 39 and 46% in rev-vdW-DF2; 43, 42, 41 and 53% in RPBE; 4, 5, 35 and 24% in ωB97M-V.", "Energies are electronic ones, extrapolated to no smearing, with no zero-point, thermal or entropy terms and no spin–orbit coupling. They hold for this slab and coverage, and the slab's size wasn't varied for this case."], "doubts": ["Some of these results are doubtful; see the notes after them."], "reacting_bonds": {"site_and_mechanism": "Al goes to a bridging F that isn't bonded to that La atom", "bonds_to_form": ["Cl110–La27", "Al109–F91"], "bonds_to_break": ["Al109–Cl110"], "bonds_free_to_break_or_stay": ["F91–La7", "F91–La14"]}, "outcome": "One saddle was found on the path. After that the atoms had to be dragged into the product's bonding, and fell out of it when they were let go, so the path's end is no minimum. The path's end lies 0.93 eV above the saddle, so the whole step needs more than its barrier. This path's largest rise is from the path's start to the products apart. Off this path, a larger rise is the leaving molecule's desorption (with any later settling of the surface), after the exchange, from the most strongly bound state that a separate search found.", "values": [{"quantity": "barrier, for a part of the step"}, {"quantity": "saddle's energy from the gas, for a part of the step"}, {"quantity": "largest rise", "definition": "Each method's own largest rise from one state to a later one, between the reactants and the products, among the path's states that it calculated. In r²SCAN+rVV10 it's from the path's start to the products apart.", "eV": {"r²SCAN+rVV10": 1.5, "HSE06-D3(BJ)": 1.53, "rev-vdW-DF2": 1.25, "RPBE": 0.49, "ωB97M-V": 1.44}, "agreement": "The slab's 4 methods with dispersion span 0.28 eV, or 19% of r²SCAN+rVV10's value.", "zero_point_term_to_add_eV": {"r²SCAN+rVV10": -0.05}}, {"quantity": "adsorption energy", "definition": "The energy of the path's start less that of the reactants apart. It's negative where the gas binds. That state is a chemically bound adduct, with Al109–F91 formed. Only places near the reacting sites were searched.", "eV": {"r²SCAN+rVV10": -1.85, "HSE06-D3(BJ)": -1.96, "rev-vdW-DF2": -1.57, "RPBE": -0.62, "ωB97M-V": -1.85}, "agreement": "The slab's 4 methods with dispersion agree on the sign, and span 0.39 eV, or 21% of r²SCAN+rVV10's value. RPBE, without dispersion, has the same sign as r²SCAN+rVV10.", "zero_point_term_to_add_eV": {"r²SCAN+rVV10": 0.05}}, {"quantity": "reaction energy", "definition": "The energy of the products apart less that of the reactants apart. It's negative where the step releases energy. The surface after was relaxed from this path's end, and may not be in its lowest form.", "eV": {"r²SCAN+rVV10": -0.35, "HSE06-D3(BJ)": -0.43, "rev-vdW-DF2": -0.33, "RPBE": -0.13, "ωB97M-V": -0.41}, "agreement": "The slab's 4 methods with dispersion agree on the sign, and span 0.10 eV, or 29% of r²SCAN+rVV10's value. RPBE, without dispersion, has the same sign as r²SCAN+rVV10.", "zero_point_term_to_add_eV": {"r²SCAN+rVV10": 0.01}}, {"quantity": "energy of the deepest bound state that a separate search found", "definition": "From the reactants apart. The potential proposed it, and DFT relaxed it. The way into it wasn't calculated. In it the exchange is done, and the molecule that is to leave is still adsorbed. It has the bonds La14–F98 2.44, La14–Cl110 3.14, La15–Cl110 3.08, La27–Cl110 2.87, F91–Al109 1.81, F98–Al109 1.75, Al109–C111 1.96 and Al109–C115 1.94 Å.", "eV": {"r²SCAN+rVV10": -2.31, "HSE06-D3(BJ)": -2.4, "rev-vdW-DF2": -1.96, "RPBE": -0.86, "ωB97M-V": -2.33}, "agreement": "The slab's 4 methods with dispersion agree on the sign, and span 0.44 eV, or 19% of r²SCAN+rVV10's value. RPBE, without dispersion, has the same sign as r²SCAN+rVV10."}, {"quantity": "rise from that state", "definition": "The energy of the leaving gas and the surface after the step, less that state's. It is the leaving molecule's desorption (with any later settling of the surface), after the exchange, from the most strongly bound state that a separate search found. It matters only if the molecule reaches that state. The other values count from the path's own states.", "eV": {"r²SCAN+rVV10": 1.96, "HSE06-D3(BJ)": 1.97, "rev-vdW-DF2": 1.64, "RPBE": 0.73, "ωB97M-V": 1.92}, "agreement": "The slab's 4 methods with dispersion span 0.33 eV, or 17% of r²SCAN+rVV10's value."}], "notes": ["Once the gas had left, the ligand moved to another atom, from La27 to La14, La16 and La7.", "Where two minima follow each other on the path, the saddle between them wasn't located. They can differ in conformation or in bonding.", "The potential also found a route to the products apart with no saddle, whose top it puts at -0.4 eV, so the gas may be able to leave without crossing this one.", "The bond Al109–F91 is already made at the path's start, so the reagent is chemically bound there, and any barrier to that bond's forming is unknown.", "No rate is given, since the barrier or the vibrations that were calculated don't support one."], "states": {"about": "All of these are r²SCAN+rVV10's, unless a key names another method. An atom's number is its place in the cell, and a bonded neighbour is any atom within about 1.3 times the sum of the covalent radii, which at a saddle can be a mere contact. Energies count from the surface before the step, with any arriving gas far away. An imaginary wavenumber is from DFT's curvature along a direction that the optimiser's model gave, so its size is a lower limit. A slab's gap and edges are those of the whole thin slab at its k-points, surface states and underside included, so they aren't the material's own. Where a molecule has no bound empty level, its LUMO is a state of its box. The dipole is the whole cell's, and is positive where its positive end is on top.", "in_order": [{"state": "the surface before the step", "is": "a minimum", "lengths_Å": {"F91–La7": 2.36, "F91–La14": 2.43}, "bonded_neighbours_Å": {"La7": "8 F at 2.36 to 2.86, Cl108 3.07", "La14": "9 F at 2.37 to 2.94", "La27": "8 F at 2.42 to 2.81, Cl108 2.92", "F91": "La7 2.36, La14 2.43"}, "bader_charges_e": {"La7": 2.37, "La14": 2.4, "La27": 2.37, "F91": -0.79}, "gap_eV": {"r²SCAN+rVV10": 5.93, "HSE06-D3(BJ)": 7.71}, "band_edges_from_the_vacuum_eV": {"r²SCAN+rVV10": {"highest_filled": -8.21, "lowest_empty": -2.27}, "HSE06-D3(BJ)": {"highest_filled": -8.86, "lowest_empty": -1.15}}, "dipole_e_Å": -0.12}, {"state": "the arriving gas", "is": "a molecule of AlC₂H₆Cl", "lengths_Å": {"Al109–Cl110": 2.11}, "bonded_neighbours_Å": {"Al109": "C115 1.94, C111 1.94, Cl110 2.11", "Cl110": "Al109 2.11"}, "bader_charges_e": {"Al109": 2.36, "Cl110": -0.85}, "homo_lumo_gap_eV": {"r²SCAN+rVV10": 5.82, "HSE06-D3(BJ)": 6.49}}, {"state": "the path's start", "is": "a minimum", "energy_eV": -1.85, "lengths_Å": {"Cl110–La27": 5.04, "Al109–F91": 1.81, "Al109–Cl110": 2.21, "F91–La7": 2.52, "F91–La14": 3.32}, "bonded_neighbours_Å": {"La7": "8 F at 2.41 to 2.52, Cl108 3.17", "La14": "8 F at 2.43 to 2.57, Cl110 3.03", "La27": "8 F at 2.43 to 2.77, Cl108 2.91", "F91": "Al109 1.81, La7 2.52, La16 2.65", "Al109": "F91 1.81, C115 1.94, C111 1.96, Cl110 2.21", "Cl110": "Al109 2.21, La14 3.03"}, "bader_charges_e": {"La7": 2.38, "La14": 2.38, "La27": 2.37, "F91": -0.89, "Al109": 2.44, "Cl110": -0.82, "sum over the atoms from the gas": 0.08}, "gap_eV": {"r²SCAN+rVV10": 4.27, "HSE06-D3(BJ)": 5.95}, "dipole_e_Å": -0.33, "other_bonds_since_the_reactants": "La3–F93, La5–F92, La7–F90, La14–F95, La14–Cl110, La15–F98 and La16–F91 formed, and La3–F90, La5–F96 and La22–F95 parted"}, {"state": "the saddle", "is": "a saddle", "energy_eV": -1.49, "lengths_Å": {"Cl110–La27": 4.37, "Al109–F91": 1.77, "Al109–Cl110": 2.27, "F91–La7": 3.2, "F91–La14": 4.23}, "angles_deg": {"Al109–Cl110–La27": 154, "Cl110–Al109–F91": 91, "La7–F91–Al109": 117, "La14–F91–Al109": 87}, "imaginary_wavenumber_per_cm": 44, "bonded_neighbours_Å": {"La7": "F39 2.37, F59 2.43, F65 2.43, F84 2.44, F33 2.47, F97 2.48, F54 2.61, Cl108 3.34", "La14": "8 F at 2.37 to 2.61, Cl110 3.00", "La27": "F82 2.40, F85 2.41, F74 2.41, F84 2.42, F86 2.44, F83 2.50, F96 2.76, Cl108 2.86", "F91": "Al109 1.77, La16 2.46", "Al109": "F91 1.77, C115 1.95, C111 1.95, Cl110 2.27", "Cl110": "Al109 2.27, La14 3.00"}, "bader_charges_e": {"La7": 2.39, "La14": 2.37, "La27": 2.36, "F91": -0.89, "Al109": 2.44, "Cl110": -0.82}, "gap_eV": {"r²SCAN+rVV10": 3.63, "HSE06-D3(BJ)": 5.72}, "dipole_e_Å": -0.35, "other_bonds_since_the_reactants": "La3–F93, La14–F95, La15–F98 and La16–F91 formed, and La27–F98 parted"}, {"state": "intermediate 1", "is": "a minimum", "energy_eV": -1.71, "lengths_Å": {"Cl110–La27": 4.59, "Al109–F91": 1.74, "Al109–Cl110": 2.34, "F91–La7": 4.51, "F91–La14": 4.61}, "other_bonds_since_the_reactants": "La3–F93, La7–Cl110, La14–F95, La14–Cl110, La15–F98 and La16–F91 formed, and La27–F98 parted"}, {"state": "the path's end", "is": "no minimum, but the point to which the atoms were dragged", "energy_eV": -0.57, "lengths_Å": {"Cl110–La27": 3.47, "Al109–F91": 1.7, "Al109–Cl110": 3.46, "F91–La7": 4.24, "F91–La14": 4.44}, "other_bonds_since_the_reactants": "La3–F93, La7–Cl110, La14–F95, La14–Cl110, La15–F98 and La16–F91 formed, and La7–Cl108 and La27–F98 parted"}, {"state": "the surface after the step", "is": "a minimum", "lengths_Å": {"Cl110–La27": 4.96}, "bonded_neighbours_Å": {"La7": "F33 2.40, F84 2.43, F39 2.43, F65 2.44, F59 2.45, F97 2.49, F90 2.83, Cl110 2.90, Cl108 3.12", "La14": "8 F at 2.35 to 2.83, Cl110 3.09", "La27": "8 F at 2.42 to 2.84, Cl108 2.90", "Cl110": "La7 2.90, La14 3.09, La16 3.13"}, "bader_charges_e": {"La7": 2.35, "La14": 2.38, "La27": 2.37, "Cl110": -0.74}, "gap_eV": {"r²SCAN+rVV10": 5.7, "HSE06-D3(BJ)": 7.49}, "band_edges_from_the_vacuum_eV": {"r²SCAN+rVV10": {"highest_filled": -8.18, "lowest_empty": -2.47}, "HSE06-D3(BJ)": {"highest_filled": -8.81, "lowest_empty": -1.32}}, "dipole_e_Å": -0.25, "other_bonds_since_the_reactants": "La7–Cl110, La14–Cl110 and La16–Cl110 formed"}, {"state": "the leaving gas", "is": "a molecule of AlC₂H₆F", "lengths_Å": {"Al109–F91": 1.66}, "bonded_neighbours_Å": {"F91": "Al109 1.66", "Al109": "F91 1.66, C115 1.94, C111 1.94"}, "bader_charges_e": {"F91": -0.89, "Al109": 2.41}, "homo_lumo_gap_eV": {"r²SCAN+rVV10": 6.15, "HSE06-D3(BJ)": 6.68}}]}, "structures": {"about": "Positions in Å of the reacting groups and the atoms that hold them, with the vacuum along +z. The minima and saddles are r²SCAN+rVV10's. The slab is periodic in its plane, so two bonded atoms may be printed a cell apart.", "the path's start": "La7 12.50 9.48 14.50; La14 8.13 9.55 14.60; La16 10.18 5.95 14.49; La27 10.24 13.19 14.53; F91 10.86 8.12 15.84; Al109 10.52 8.02 17.61; Cl110 8.80 9.42 17.55; C111 9.97 6.15 17.82; H112 10.77 5.44 17.57; H113 9.75 5.97 18.88; H114 9.06 5.84 17.29; C115 12.05 8.78 18.54; H116 12.93 8.15 18.43; H117 12.31 9.78 18.18; H118 11.85 8.88 19.61", "the saddle": "La7 12.31 9.50 14.47; La14 8.10 9.56 14.54; La16 10.29 5.81 14.52; La27 10.28 13.22 14.46; F91 11.12 7.21 16.36; Al109 10.45 7.73 17.92; Cl110 9.80 9.71 17.02; C111 8.89 6.63 18.34; H112 8.97 5.62 17.93; H113 8.75 6.52 19.42; H114 7.97 7.06 17.94; C115 11.93 8.09 19.12; H116 12.40 7.16 19.47; H117 12.72 8.68 18.65; H118 11.62 8.64 20.01", "the surface after the step": "La7 6.35 -1.18 14.48; La14 2.16 -1.10 14.48; La16 4.00 -4.77 14.50; La27 4.00 2.37 14.52; Cl110 4.38 -2.25 16.32", "the deeper bound state": "La7 6.20 -1.23 14.47; La14 2.10 -1.15 14.54; La15 -0.08 2.30 14.51; La27 4.21 2.49 14.48; F33 7.72 -2.52 13.13; F38 2.43 -1.07 12.11; F39 5.82 -0.92 12.13; F54 4.25 -2.62 13.43; F55 0.20 -2.14 13.29; F58 2.07 -3.60 14.71; F59 6.13 -3.57 15.14; F65 8.29 -0.02 14.25; F74 4.03 1.99 12.11; F82 4.49 4.44 13.12; F83 1.68 1.05 13.33; F84 4.14 0.09 14.15; F85 2.05 3.61 14.14; F86 6.23 3.71 15.06; F89 -0.01 -0.12 15.08; F90 8.54 -2.43 15.54; F91 4.29 -1.74 15.99; F96 3.93 5.08 15.52; F97 6.30 1.58 13.31; F98 1.97 -1.79 16.88; Cl108 6.25 1.00 16.32; Al109 3.54 -2.16 17.58; Cl110 2.27 1.44 16.32; C111 3.83 -4.10 17.72; H112 4.83 -4.40 17.36; H113 3.83 -4.41 18.77; H114 3.08 -4.73 17.24; C115 4.08 -0.92 18.96; H116 3.52 -1.07 19.89; H117 5.14 -1.02 19.21; H118 3.92 0.12 18.66"}, "notes_on_the_results": {"doubts": ["By the saddle, La3–F93 formed too. The equation doesn't show that, and the energies include it.", "At the path's start F90 has already moved 1.1 Å, and bonded to a new metal atom. That move's saddle wasn't sought, and may be the higher one."]}, "run_times": ["search for low forms with the learned potential PET-MAD and D3(BJ), 2 runs (108 atoms): 1,321 to 1,524 s each on 16 vCPUs (AMD EPYC).", "r²SCAN+rVV10 relaxation, with the learned potential PET-MAD choosing the steps, 16 runs (108 to 118 atoms): 36 to 406 s each on 16 vCPUs (AMD EPYC, Intel Xeon).", "r²SCAN+rVV10 single point, with a search for lower electronic states, 20 runs (108 to 118 atoms): 63 to 143 s each on 16 vCPUs (AMD EPYC, AMD EPYC 9755, Intel Xeon).", "search for a molecule's low forms with the learned potential OrbMol-v2, 2 runs (10 atoms): 18 to 21 s each on 8 vCPUs (AMD EPYC).", "search for the step's paths with the learned potential PET-MAD and D3(BJ) (118 atoms): 4,792 s on 16 vCPUs (AMD EPYC).", "r²SCAN+rVV10 relaxation of a molecule in the DFT code, with the learned potential PET-MAD choosing the steps, 3 runs (10 atoms): 19 to 26 s each on 8 vCPUs (AMD EPYC, Intel Xeon).", "r²SCAN+rVV10 single point of a molecule in the DFT code, with a search for lower electronic states, 5 runs (10 atoms): 26 to 54 s each on 8 vCPUs (AMD EPYC, AMD EPYC 9755).", "r²SCAN+rVV10 search for saddles and their ends in the DFT code, with the learned potential PET-MAD choosing the steps (118 atoms): 2,464 s on 16 vCPUs (Intel Xeon).", "rev-vdW-DF2 single point of a molecule in the DFT code, with a search for lower electronic states, 4 runs (10 atoms): 18 to 37 s each on 8 vCPUs (AMD EPYC, Intel Xeon).", "RPBE single point of a molecule in the DFT code, with a search for lower electronic states, 4 runs (10 atoms): 10 to 16 s each on 8 vCPUs (AMD EPYC, AMD EPYC 9755).", "HSE06-D3(BJ) single point of a molecule in the DFT code, with a search for lower electronic states, 4 runs (10 atoms): 29 to 37 s each on 8 vCPUs (AMD EPYC, Intel Xeon).", "ωB97M-V single point of a molecule in the DFT code, with a search for lower electronic states, 2 runs (10 atoms): 50 to 86 s each on 8 vCPUs (AMD EPYC, AMD EPYC 9755).", "rev-vdW-DF2 single point, with a search for lower electronic states, 5 runs (108 to 118 atoms): 46 to 123 s each on 16 vCPUs (AMD EPYC, Intel Xeon).", "RPBE single point, with a search for lower electronic states, 5 runs (108 to 118 atoms): 44 to 208 s each on 16 vCPUs (AMD EPYC, Intel Xeon).", "HSE06-D3(BJ) single point, with a search for lower electronic states, 3 runs (108 to 118 atoms): 15 to 20 s each on one H100.", "ωB97M-V single point, with a search for lower electronic states, 2 runs (108 to 118 atoms): 33 to 37 s each on one H100.", "rev-vdW-DF2 single points on 3 structures in the DFT code, with a search for lower electronic states (118 atoms): 211 s on 16 vCPUs (Intel Xeon).", "RPBE single points on 3 structures in the DFT code, with a search for lower electronic states (118 atoms): 187 s on 16 vCPUs (Intel Xeon).", "HSE06-D3(BJ) single points on 3 structures in the DFT code, with a search for lower electronic states (118 atoms): 53 s on one H100.", "ωB97M-V single points on 3 structures in the DFT code, with a search for lower electronic states (118 atoms): 120 s on one H100.", "r²SCAN+rVV10 force constants by finite differences in the DFT code, 4 runs (108 to 118 atoms): 319 to 1,746 s each on 16 vCPUs (Intel Xeon).", "r²SCAN+rVV10 force constants by finite differences in the DFT code, 2 runs (10 atoms): 241 to 261 s each on 8 vCPUs (AMD EPYC, Intel Xeon).", "search for bound states with the learned potential PET-MAD and D3(BJ) (118 atoms): 342 s on 16 vCPUs (AMD EPYC).", "ωB97M-V single point, with a search for lower electronic states, 3 runs (108 atoms): 36 to 40 s each on one H200.", "HSE06-D3(BJ) single point, with a search for lower electronic states, 2 runs (108 atoms): 15 to 19 s each on one H200.", "r²SCAN+rVV10 relaxation of a molecule in the DFT code, with the learned potential OrbMol-v2 choosing the steps, 2 runs (10 atoms): 19 to 28 s each on 16 vCPUs (AMD EPYC).", "a run of the DFT code that needed more memory, 2 runs (10 atoms): 33 to 49 s each on 8 vCPUs (AMD EPYC).", "ωB97M-V single point of a molecule in the DFT code, with a search for lower electronic states, 2 runs (10 atoms): 17 to 19 s each on one H200."]}